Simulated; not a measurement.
{"formula": "HgZnO2", "space_group": "Pna2_1", "property": "phonon spectrum", "method": {"name": "harmonic phonons by finite displacements in r²SCAN", "program": "The DFT code for the forces and phonopy 4.13 for the interpolation, with our own scripts for the force constants and sums", "known_error": "In our tests of r²SCAN on insulators without moments, the highest optical frequency at Γ, without any longitudinal shift, was typically 1.3% from the measured one (91 crystals) and the entropy at 298 K 1.2% (62), with nine in ten within about 6 and 4%, but one soft polar mode was 30% too low."}, "notes": ["The force constants are from frozen waves at 8 distinct wavevectors, on a superlattice that is at least 11 Å across.", "The LO–TO splitting is from Born charges and ε∞ found by perturbation theory with r²SCAN.", "The optical frequencies at Γ are without the shift of the longitudinal modes.", "The sums over the modes are given whether or not the crystal survives to each temperature, and leave out anharmonicity and thermal expansion.", "An instability between the calculated wavevectors could be missed, as could a weak one to a uniform strain.", "The Debye temperature is that of a Debye spectrum with the same mean frequency, and can lie far from the usual one, which rests on the sound waves.", "The dispersion's lines are in the reciprocal axes of the conventional cell, and run from Γ up to the wave that doubles the primitive cell. A point with * is interpolated, which is least sure for the lowest branches, and can make a real mode imaginary. At ζ = 0 the longitudinal modes have their shift for that direction.", "Wavevectors q are in the reciprocal axes of the conventional cell.", "The values leave out spin–orbit coupling.", "The remaining notes are on the crystal's structure and ground state.", "The gap of an oxide of Zn, Cd, In or tetravalent Sn in r²SCAN is often half the real one."], "caution": "Some of these results are doubtful; see the notes after them.", "values": {"has_imaginary_modes": null, "highest_frequency_cm-1": 693, "optical_frequencies_at_gamma_cm-1": [13, 31, 36, 43, 55, 58, 66, 70, 72, 97, 102, 107, 111, 112, 118, 125, 136, 139, 152, 163, 168, 172, 184, 210, 218, 219, 245, 250, 268, 438, 442, 448, 453, 479, 487, 506, 511, 592, 608, 610, 620, 641, 644, 654, 654], "highest_longitudinal_frequency_at_gamma_cm-1": 693, "frequencies_at_zone_boundary_cm-1": {"q = (0, 0, 1/2)": [21, 21, 35, 35, 49, 49, 57, 57, 70, 70, 73, 73, 99, 99, 100, 100, 123, 123, 127, 127, 142, 142, 171, 171, 207, 207, 210, 210, 243, 243, 256, 256, 442, 442, 461, 461, 497, 497, 506, 506, 605, 605, 616, 616, 643, 643, 650, 650], "q = (1/2, 0, 0)": [24, 24, 36, 36, 43, 43, 62, 62, 64, 64, 72, 72, 93, 93, 111, 111, 122, 122, 138, 138, 151, 151, 171, 171, 199, 199, 216, 216, 237, 237, 261, 261, 446, 446, 467, 467, 489, 489, 508, 508, 598, 598, 627, 627, 636, 636, 652, 652], "q = (0, 1/2, 1/2)": [40, 40, 44, 44, 53, 53, 58, 58, 69, 69, 76, 76, 88, 88, 118, 118, 129, 129, 138, 138, 139, 139, 184, 184, 188, 188, 213, 213, 225, 225, 244, 244, 442, 442, 461, 461, 477, 477, 502, 502, 602, 602, 626, 626, 663, 663, 670, 670], "q = (0, 1/2, 0)": [41, 41, 46, 46, 59, 59, 62, 62, 66, 66, 77, 77, 96, 96, 105, 105, 113, 113, 131, 131, 144, 144, 176, 176, 183, 183, 194, 194, 231, 231, 246, 246, 435, 435, 453, 453, 483, 483, 506, 506, 605, 605, 635, 635, 658, 658, 684, 684], "q = (1/2, 0, 1/2)": [42, 42, 42, 42, 59, 59, 59, 59, 71, 71, 71, 71, 96, 96, 96, 96, 123, 123, 123, 123, 176, 176, 176, 176, 208, 208, 208, 208, 249, 249, 249, 249, 456, 456, 456, 456, 498, 498, 498, 498, 613, 613, 613, 613, 644, 644, 644, 644], "q = (1/2, 1/2, 1/2)": [43, 43, 43, 43, 52, 52, 54, 54, 78, 78, 80, 80, 101, 101, 108, 108, 130, 130, 131, 131, 182, 182, 187, 187, 193, 193, 214, 214, 232, 232, 238, 238, 456, 456, 458, 458, 478, 478, 493, 493, 602, 602, 616, 616, 659, 659, 670, 670], "q = (1/2, 1/2, 0)": [45, 45, 47, 47, 54, 54, 57, 57, 68, 68, 83, 83, 94, 94, 106, 106, 133, 133, 138, 138, 155, 155, 181, 181, 190, 190, 220, 220, 221, 221, 245, 245, 442, 442, 467, 467, 477, 477, 499, 499, 606, 606, 624, 624, 662, 662, 667, 667]}, "dispersion_cm-1": {"(ζ, 0, 0)": {"ζ = 0": [0, 0, 0, 13, 31, 36, 43, 55, 58, 66, 70, 72, 97, 102, 107, 111, 115, 125, 125, 136, 139, 163, 168, 172, 184, 205, 215, 218, 219, 245, 260, 268, 442, 448, 453, 479, 487, 488, 506, 516, 592, 608, 611, 620, 641, 645, 654, 656], "ζ = 1/4*": [13, 20, 26, 31, 34, 44, 54, 55, 61, 66, 70, 72, 91, 100, 106, 112, 119, 124, 127, 139, 152, 160, 162, 172, 189, 207, 209, 219, 228, 242, 260, 265, 443, 449, 456, 476, 488, 489, 506, 513, 594, 603, 618, 623, 637, 647, 647, 656], "ζ = 1/2": [24, 24, 36, 36, 43, 43, 62, 62, 64, 64, 72, 72, 93, 93, 111, 111, 122, 122, 138, 138, 151, 151, 171, 171, 199, 199, 216, 216, 237, 237, 261, 261, 446, 446, 467, 467, 489, 489, 508, 508, 598, 598, 627, 627, 636, 636, 652, 652]}, "(0, ζ, 0)": {"ζ = 0": [0, 0, 0, 13, 31, 36, 43, 55, 58, 66, 70, 72, 97, 102, 109, 111, 112, 118, 125, 137, 139, 152, 163, 168, 173, 184, 210, 218, 219, 245, 250, 272, 438, 442, 448, 453, 480, 488, 506, 511, 608, 610, 620, 641, 644, 653, 654, 693], "ζ = 1/4*": [19, 22, 35, 44, 48, 58, 63, 65, 69, 69, 72, 72, 90, 92, 97, 103, 112, 112, 129, 140, 142, 148, 166, 172, 180, 184, 201, 209, 221, 242, 245, 263, 433, 445, 448, 452, 479, 495, 496, 513, 602, 609, 632, 640, 642, 659, 669, 691], "ζ = 1/2": [41, 41, 46, 46, 59, 59, 62, 62, 66, 66, 77, 77, 96, 96, 105, 105, 113, 113, 131, 131, 144, 144, 176, 176, 183, 183, 194, 194, 231, 231, 246, 246, 435, 435, 453, 453, 483, 483, 506, 506, 605, 605, 635, 635, 658, 658, 684, 684]}, "(0, 0, ζ)": {"ζ = 0": [0, 0, 0, 13, 31, 38, 43, 55, 58, 66, 70, 72, 97, 102, 107, 112, 114, 118, 125, 136, 147, 152, 168, 172, 184, 189, 210, 218, 245, 246, 250, 268, 438, 442, 449, 479, 487, 500, 506, 511, 592, 610, 616, 620, 641, 645, 653, 654], "ζ = 1/4*": [10, 23, 27, 28, 39, 47, 50, 59, 60, 62, 72, 72, 96, 99, 107, 109, 119, 122, 125, 133, 140, 149, 166, 173, 194, 197, 212, 216, 245, 246, 249, 264, 439, 447, 448, 473, 491, 502, 504, 509, 596, 612, 615, 616, 642, 644, 652, 653], "ζ = 1/2": [21, 21, 35, 35, 49, 49, 57, 57, 70, 70, 73, 73, 99, 99, 100, 100, 123, 123, 127, 127, 142, 142, 171, 171, 207, 207, 210, 210, 243, 243, 256, 256, 442, 442, 461, 461, 497, 497, 506, 506, 605, 605, 616, 616, 643, 643, 650, 650]}}, "density_of_states": {"bin_width_cm-1": 40, "percent_of_modes": [5, 20, 11, 10, 9, 8, 5, 0, 0, 0, 1, 9, 7, 0, 1, 8, 8, 0]}, "mean_frequency_cm-1": 268, "mean_frequency_by_element_cm-1": {"Hg": 91, "Zn": 184, "O": 399}, "debye_temperature_of_the_mean_frequency_K": 515, "widest_gap_cm-1": 161, "branch_groups": [{"branches": 32, "range_cm-1": [0, 272], "kinetic_energy_percent": {"Hg": 36, "Zn": 35, "O": 29}}, {"branches": 8, "range_cm-1": [433, 516], "kinetic_energy_percent": {"O": 91}}, {"branches": 8, "range_cm-1": [592, 693], "kinetic_energy_percent": {"O": 94}}], "zero_point_energy_meV_per_atom": 49.9, "vibrational_free_energy_meV_per_atom": {"50 K": 49, "100 K": 44, "200 K": 26, "298 K": -2, "600 K": -124, "1000 K": -344}, "vibrational_entropy_J_per_K_mol_atoms": {"50 K": 5.3, "100 K": 12.3, "200 K": 22.9, "298 K": 30.7, "600 K": 46.3, "1000 K": 58.6}, "isochoric_heat_capacity_J_per_K_mol_atoms": {"50 K": 7.6, "100 K": 12.7, "200 K": 17.9, "298 K": 20.7, "600 K": 23.6, "1000 K": 24.4}, "isochoric_specific_heat_at_298_K_J_per_g_K": 0.278, "mean_on_site_force_constant_N_per_m": {"Hg": 222, "Zn": 177, "O": 193}, "rms_displacement_along_one_axis_at_298_K_Å": null, "rms_displacement_along_one_axis_at_0_K_Å": null, "rms_displacement_by_axis_at_298_K_Å": null}, "structure": {"cell": {"a": 5.947, "b": 7.031, "c": 6.069}, "sites": [["Hg", "4a", 0.0263, 0.1271, 0], ["Zn", "4a", 0.065, 0.3777, 0.4041], ["O", "4a", 0.017, 0.4057, 0.0816], ["O", "4a", 0.1072, 0.8523, 0.9519]], "relaxed_in": "r²SCAN", "starting_structure": "a calculated one from the Alexandria database"}, "ground_state": {"method": "r²SCAN", "program": "dft", "energy_above_hull_meV_per_atom": 87, "magnetic_order": "none"}, "notes_on_the_results": {"notes": ["The zone's boundary is listed only where a wave doubles the cell. The softest mode there has 70% of its kinetic energy on Hg, 20% on Zn and 10% on O, and moves the atoms mostly along a.", "A mode at Γ or on the zone's boundary is too soft, beside the calculation's noise, to be sure of its frequency or that it's real, so the displacements are unsettled and may be far off, and the sums at 50 to 200 K are less sure than the rest.", "The remaining notes are on the crystal's structure and ground state.", "Another structure of this formula, one built by analogy with a form of HgCdO₂, in space group R-3m, lies 29 meV per atom below the crystal."]}, "run_times": {"this_property": ["r²SCAN single point (16 atoms, 128 k-points): 44 s on 4 vCPUs (Intel Xeon).", "r²SCAN single point, 108 runs: from 8 s (16 atoms, 128 k-points) to 92 s (32 atoms, 64 k-points) on 16 vCPUs, summing to 56 min.", "r²SCAN DFPT permittivity and Born charges with their ground state (16 atoms, 72 k-points, further k-points of its own for the field's response): 75 s on 16 vCPUs (Intel Xeon).", "phonopy, phonon spectrum and thermal properties from given force constants (16 atoms): 4 s on 4 vCPUs (AMD EPYC).", "phonopy, phonon density of states from given force constants (16 atoms): 3 s on 4 vCPUs (AMD EPYC).", "phonopy, phonon dispersion from given force constants (16 atoms): 2 s on 4 vCPUs (AMD EPYC).", "Together these used 15 vCPU-hours."]}}